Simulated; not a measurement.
{"material": "rutile TiO₂, as a (001) film clamped to the lattice of IrO₂", "wanted": "its permittivity, soft modes and gap, as a capacitor's dielectric", "series": ["rutile TiO₂, as a (hkl) film clamped to the lattice of IrO₂: the film's plane changes", "rutile TiO₂, as a (001) film clamped to the lattice of an electrode: the electrode changes", "rutile TiO₂, as a (001) film strained towards the lattice of IrO₂: the share of the misfit changes"], "method": "Plane-wave PAW DFT in VASP 6.6.1 (a patched build, r10), at 0 K and without spin, in a neutral periodic cell, Ti₈O₁₆. It has a cutoff of 600 eV, mostly the GW potentials, a correction for Pulay stress, and 16 k-points, moved a quarter of a step off Γ. The learned potential PET-MAD searched for distortions from 33 shaken starts, and PBEsol relaxed its lowest minimum. Each functional relaxed the atoms and the lattice itself, and went on downhill wherever a vibration at Γ was unstable, alone or with a strain, whose stiffness was taken from the learned potential. So only distortions with this cell's period were tried. The film is a bulk cell with no surfaces, which can stretch and shear out of its plane. Its strain is counted from the stress-free cell's lattice in the same functional, made tetragonal at its own volume, and is positive in tension. The electrode gives only its lattice, which is relaxed in that functional without spin. The misfit is between the two crystals' lattices, each averaged to its ideal phase's symmetry. Force constants are by central differences: along all 69 directions in PBEsol, and along the soft and polar ones (13 in r²SCAN+rVV10 and 13 in the LDA) in the others, with PBEsol's between the rest. Optical permittivities and Born charges are by perturbation theory, which VASP doesn't have for meta-GGAs. So each permittivity that is labelled r²SCAN+rVV10 has that functional's structure and forces, but PBEsol's optical part and Born charges on that structure. For fields of 1 MV/cm, the atoms are relaxed at fixed strain under the field's forces on their zero-field Born charges, with the symmetry that the field leaves. Gaps are on a finer mesh through Γ. A hybrid's is for the r²SCAN+rVV10 structure, as PBEsol's gap there plus the hybrid's change from it on a coarse mesh. The dielectric-dependent hybrid is PBE0 with its share of exact exchange set to 1 over PBEsol's mean optical permittivity there.", "definitions": "Permittivities are relative and at fixed strain, for one domain with classical ions at 0 K, and have no part from moving walls, hopping defects or carriers. a, b and c are the conventional axes of the ideal rutile structure, as this cell deforms them. Where it shears them, values along a, b and c are along the three perpendicular directions that lie nearest to them. A mean is a third of the trace. A numerical range is for every force constant being 0.1 eV/Å² stiffer or softer, and a permittivity is given as over a value where a direction that carries a dipole is too flat to resolve. The permittivity between two fields is the change in electric displacement over the change in field, each applied to the relaxed cell. An axis's soft mode is the lowest transverse vibration that gives at least a tenth of the ions' permittivity along it, or else the one that gives most. Where several give about a tenth, a slight change in the forces can change which that is. Even with no strain, a film's plane can split equal vibrations, and so their share. A negative frequency is an imaginary one. A polar distortion is one that allows a polarisation which the ions on their ideal sites wouldn't, and may be only a dopant's off-centring. Shifts are from the nearest ideal sites, less the anions' mean shift. Their polarisation has no part from the electrons, and includes that of the atoms that move around a dopant or vacancy, which isn't ferroelectricity. Space groups hold within 0.012 Å, and coordinations are Hoppe's effective ones. A cell's framework is the bonds of the cations on Ti's sites, up to 1.3 times each one's mean length. The cell counts as its phase while it keeps most of the ideal framework's bonds, gains few others, and keeps roughly its shape, so it may be tilted, distorted, or rebuilt around a dopant.", "known_errors": ["Against measurements, where the first method is judged by marks that were set beforehand. In these checks alone, a cell with any polar distortion counts as having a 1/ε of 0, since none of the measured crystals is ferroelectric.", "1/ε of rutile, anatase, SnO₂ and GeO₂ at room temperature, in r²SCAN+rVV10, PBEsol and the LDA: 7 values are off by a mean 27%, 31% and 21%, or with signs −23%, −31% and −19% (mark 20%). That misses.", "1/ε of rutile, titanates and BaZrO₃ under 50 K, in r²SCAN+rVV10, PBEsol and the LDA: 6 values are off by a mean 32%, 49% and 31%, or with signs −27%, −49% and −2.7% (mark 20%). That misses.", "1/ε between undoped oxides or their axes, in r²SCAN+rVV10, PBEsol and the LDA: 20 changes are off by 23%, 24% and 26% of their mean size (mark 50%); the sign is right in 20, 20 and 20 of 20 (mark 80%). That passes. Scored again afterwards, with each polar cell's own permittivity: 20 changes are off by 24%, 26% and 26% of their mean size; the sign is right in 20, 19 and 20 of 20.", "Anatase's soft mode under strain, with no measurement on strained rutile, in r²SCAN+rVV10, PBEsol and the LDA: 3 changes are off by 113%, 121% and 62% of their mean size (mark 50%); the sign is right in 3, 3 and 3 of 3 (mark 100%). That misses.", "SrTiO₃'s permittivity between ±1 MV/cm at room temperature, from a fit that is probably extrapolated, and which of two directions in rutile a field lowers more, in r²SCAN+rVV10, PBEsol and the LDA: 1 value is off by 39%, 54% and 17%, or with signs 39%, 54% and 17% (mark 30%); the sign is right in 1, 1 and 1 of 1 (mark 100%). That misses.", "Undoped oxides' soft modes at room temperature, in r²SCAN+rVV10, PBEsol and the LDA: 11 values are off by a mean 17%, 27% and 15%, or with signs −14%, −27% and −9% (mark 15%). That misses.", "Lattice constants from rutile to RuO₂, IrO₂ and SnO₂, in r²SCAN+rVV10, PBEsol and the LDA: 6 changes are off by 10%, 17% and 16% of their mean size (mark 20%); the sign is right in 6, 6 and 6 of 6 (mark 100%). That passes.", "Undoped oxides' lattice constants at room temperature, in r²SCAN+rVV10, PBEsol and the LDA: 12 values are off by a mean 0.2%, 0.3% and 1.2%, or with signs −0.2%, −0.3% and −1.2% (mark 0.5%). That passes.", "Undoped oxides' optical permittivity, which for the first method is PBEsol's on its structure, in r²SCAN+rVV10, PBEsol and the LDA: 7 values are off by a mean 15%, 16% and 15%, or with signs 15%, 16% and 15% (mark 10%). That misses.", "Undoped oxides' gaps, mostly optical ones, in HSE06, the dielectric-dependent hybrid, r²SCAN+rVV10, PBEsol and the LDA: 18 values are off by a mean 8%, 6%, 29%, 42% and 40%, or with signs −2.6%, 3.0%, −29%, −42% and −40% (mark 10%); 11 changes are off by 38%, 20%, 38%, 48% and 43% of their mean size (mark 50%); the sign is right in 10, 11, 10, 9 and 10 of 11 (mark 80%). That passes.", "Undoped rutile TiO₂ is much too soft here. Its permittivity in r²SCAN+rVV10 is about 270 along a and 440 along c, against a measured 90 and 167 at room temperature, and 115 and 251 at 4 K (Samara and Peercy). So it probably turns polar too readily with strain or dopants. In PBEsol even the stress-free crystal distorts, by its vibration at (½, ½, ¼), which the real one doesn't.", "A ferroelectric cell's permittivity is that of one frozen domain. So a dopant or strain that makes it more polar can lower it here, and yet raise it at room temperature, by bringing the Curie point nearer. No such permittivity has a check against measurements.", "A finer k-mesh moved a soft mode's force constant by up to 0.1 eV/Å² in rutile, anatase and SrTiO₃, which is about 3% of a permittivity of 100, and 30% of one of 1,000. Equivalent axes can differ by as much. Four cases were repeated whole on finer meshes, which moved their gaps by under 1%.", "In the first 63 repeats in Quantum ESPRESSO, with other potentials, PBEsol's 1/ε differed by a median 3%. Soft crystals differed more: KTaO₃'s permittivity was about 330 here and 2,500 there, and BaO's 109 and 75.", "The learned potential slightly favours polar forms. Of the first 135 cells that were searched again from another seed, two ended lower, by 1 and 4 meV per formula unit. "], "static_permittivity_normal_to_the_film": {"r²SCAN+rVV10": 252, "PBEsol": 395, "LDA": 208}, "static_permittivity_along_a_b_c": {"r²SCAN+rVV10": [161, 161, 252], "PBEsol": [205, 205, 395], "LDA": [143, 143, 208]}, "mean_static_permittivity": {"r²SCAN+rVV10": 191, "PBEsol": 269, "LDA": 165}, "optical_permittivity_along_a_b_c": {"PBEsol on the r²SCAN+rVV10 structure": [7.64, 7.64, 8.68], "PBEsol": [7.62, 7.62, 8.67], "LDA": [7.68, 7.68, 8.7]}, "normal to the film": {"static_permittivity's_numerical_range": {"r²SCAN+rVV10": [241, 264], "PBEsol": [368, 427], "LDA": [201, 216]}, "permittivity_between_fields_of_±1_MV_per_cm": {"r²SCAN+rVV10": 227, "PBEsol": 298, "LDA": 196}, "polarisation_gained_in_each_field_uC_per_cm2": {"r²SCAN+rVV10": [20.0, 20.0], "PBEsol": [26.27, 26.27], "LDA": [17.3, 17.3]}, "energy_stored_in_each_field_J_per_cm3": {"r²SCAN+rVV10": [9.57, 9.57], "PBEsol": [11.44, 11.44], "LDA": [8.39, 8.39]}}, "soft_mode_along_a_b_c_per_cm": {"r²SCAN+rVV10": [146, 146, 141], "PBEsol": [127, 127, 112], "LDA": [151, 151, 158]}, "its_share_of_the_ions'_permittivity": {"r²SCAN+rVV10": [0.96, 0.96, 1.0], "PBEsol": [0.96, 0.96, 1.0], "LDA": [0.94, 0.94, 1.0]}, "the_cell's_lowest_and_highest_optical_vibration_per_cm": {"PBEsol": [48, 843]}, "gap_eV": {"r²SCAN+rVV10": 2.24, "PBEsol": 1.87, "LDA": 1.86, "HSE06": 3.47, "dielectric-dependent hybrid": 3.03}, "dielectric-dependent_hybrid's_share_of_exact_exchange": 0.125, "space_group": {"r²SCAN+rVV10": "P4_2/mnm", "PBEsol": "P4_2/mnm", "LDA": "P4_2/mnm"}, "a_b_c_A": {"r²SCAN+rVV10": [4.474, 4.474, 3.002], "PBEsol": [4.472, 4.472, 2.995], "LDA": [4.44, 4.44, 2.972]}, "angles_deg": {"r²SCAN+rVV10": [90.0, 90.0, 90.0], "PBEsol": [90.0, 90.0, 90.0], "LDA": [90.0, 90.0, 90.0]}, "volume_per_formula_unit_A3": {"r²SCAN+rVV10": 30.04, "PBEsol": 29.95, "LDA": 29.29}, "mean_polar_shift_of_Ti_along_a_b_c_A": {"r²SCAN+rVV10": [0.0, 0.0, 0.0], "PBEsol": [0.0, 0.0, 0.0], "LDA": [0.0, 0.0, 0.0]}, "as_a_film": {"normal_along_a_b_c": [0.0, 0.0, 1.0], "electrode's_a_A": {"r²SCAN+rVV10": [4.474], "PBEsol": [4.472], "LDA": [4.44]}, "strain_of_a_that_sets_the_plane_percent": {"r²SCAN+rVV10": [-2.4], "PBEsol": [-2.63], "LDA": [-2.46]}, "mean_stress_in_the_plane_GPa": {"r²SCAN+rVV10": -10.2, "PBEsol": -10.4, "LDA": -10.6}, "energy_over_the_stress-free_cell_meV_per_formula_unit": {"r²SCAN+rVV10": 45.6, "PBEsol": 50.6, "LDA": 47.1}}, "what_explains_them_in_r²SCAN+rVV10": {"by_element": {"Ti": {"mean_bond_A": 1.939, "shortest_bond_A": 1.923, "coordination": 6.0, "largest_shift_A": 0.0, "mean_PBEsol_born_charge_along_a_b_c_e": [6.55, 6.55, 7.51]}, "O": {"largest_shift_A": 0.01, "mean_PBEsol_born_charge_along_a_b_c_e": [-3.27, -3.27, -3.75]}}, "framework's_bonds": {"ideal": 48, "lost": 0, "new": 0}, "valence_edge": {"over_the_mean_potential_at_the_oxygen_cores_eV": 122.85, "elements'_shares": {"O": 1.0}}, "conduction_edge": {"over_the_mean_potential_at_the_oxygen_cores_eV": 125.09, "elements'_shares": {"Ti": 0.97}}}, "changes": {"from": "rutile TiO₂, as a (001) film at 0% biaxial strain", "1000 over the static permittivity normal to the film": {"r²SCAN+rVV10": 1.7, "PBEsol": 1.4, "LDA": 1.8, "methods_agree_on_the_sign": "yes"}, "1000 over the mean static permittivity": {"r²SCAN+rVV10": 2.1, "PBEsol": 1.7, "LDA": 2.0, "methods_agree_on_the_sign": "yes"}, "the permittivity between fields of ±1 MV/cm normal to the film": {"r²SCAN+rVV10": -77.0, "PBEsol": -117.0, "LDA": -76.0, "methods_agree_on_the_sign": "yes"}, "the gap, in eV": {"r²SCAN+rVV10": 0.03, "PBEsol": 0.0, "LDA": 0.02, "HSE06": 0.07, "dielectric-dependent hybrid": 0.03, "methods_agree_on_the_sign": "too close to tell"}}, "r²SCAN+rVV10_structure": {"cell_A": [[4.474, 4.474, 0.0], [4.474, -4.474, 0.0], [-4.474, 0.0, -6.003]], "fractional_positions": {"Ti": "0.3750 0.8750 0.7500; 0.1250 0.6250 0.2500; 0.8750 0.3750 0.7500; 0.2500 0.2500 0.5000; 0.6250 0.1250 0.2500; 0.0000 0.0000 0.0000; 0.7500 0.7500 0.5000; 0.5000 0.5000 0.0000", "O": "0.3750 0.1789 0.7500; 0.3750 0.5711 0.7500; 0.0539 0.7500 0.5000; 0.4461 0.7500 0.5000; 0.1250 0.3211 0.2500; 0.1250 0.9289 0.2500; 0.1961 0.5000 0.0000; 0.8750 0.0711 0.7500; 0.8750 0.6789 0.7500; 0.5539 0.2500 0.5000; 0.9461 0.2500 0.5000; 0.6250 0.4289 0.2500; 0.3039 0.0000 0.0000; 0.6961 0.0000 0.0000; 0.6250 0.8211 0.2500; 0.8039 0.5000 0.0000"}}, "run_times": ["a search with the learned potential PET-MAD, 3 runs (12 to 24 atoms): 35 to 63 s each on 16 vCPUs (AMD EPYC, Intel Xeon).", "PBEsol relaxation in VASP, 7 runs (12 to 24 atoms): 119 to 577 s each on 16 vCPUs (AMD EPYC, Intel Xeon).", "PBEsol forces on displaced atoms in VASP, 9 runs (24 atoms): 512 to 931 s each on 16 vCPUs (AMD EPYC, Intel Xeon).", "r²SCAN+rVV10 relaxation in VASP, 3 runs (12 to 24 atoms): 988 to 1,492 s each on 16 vCPUs (AMD EPYC).", "PBEsol permittivity and Born charges by perturbation theory in VASP, 3 runs (24 atoms): 980 to 1,226 s each on 16 vCPUs (AMD EPYC).", "r²SCAN+rVV10 forces on displaced atoms in VASP, 4 runs (24 atoms): 730 to 1,006 s each on 16 vCPUs (AMD EPYC, Intel Xeon).", "r²SCAN+rVV10 relaxation under constant forces in VASP (24 atoms): 979 s on 16 vCPUs (Intel Xeon).", "r²SCAN+rVV10 levels on a fine mesh in VASP (24 atoms): 555 s on 16 vCPUs (AMD EPYC).", "PBEsol relaxation under constant forces in VASP (24 atoms): 383 s on 16 vCPUs (AMD EPYC).", "PBEsol levels on a fine mesh in VASP, 3 runs (24 atoms): 154 to 295 s each on 16 vCPUs (AMD EPYC, Intel Xeon).", "LDA relaxation in VASP, 3 runs (12 to 24 atoms): 164 to 877 s each on 16 vCPUs (AMD EPYC, Intel Xeon).", "LDA forces on displaced atoms in VASP, 2 runs (24 atoms): 286 to 576 s each on 16 vCPUs (AMD EPYC, Intel Xeon).", "LDA permittivity and Born charges by perturbation theory in VASP (24 atoms): 867 s on 16 vCPUs (AMD EPYC).", "LDA relaxation under constant forces in VASP (24 atoms): 299 s on 16 vCPUs (AMD EPYC).", "LDA levels on a fine mesh in VASP (24 atoms): 189 s on 16 vCPUs (AMD EPYC).", "HSE06 single point in VASP, 2 runs (24 atoms): 667 to 730 s each on 32 vCPUs (AMD EPYC).", "dielectric-dependent hybrid single point in VASP (24 atoms): 502 s on 32 vCPUs (AMD EPYC)."]}